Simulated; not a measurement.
{"material": "amorphous SiO₂/largely crystalline HfO₂ with an oxide layer of 75% P and 25% Li", "family": "dipole layers between amorphous silica and largely crystalline hafnia", "design": {"dopant": "Li", "codopant": "P", "share": 75}, "added_cations_1e14_per_cm2": {"Li": 1.81, "P": 5.44}, "method": "Learned potentials made this structure. NEP89 quenched the two films, and PET-MAD relaxed them, and then, with every mass set to 25 u, melted the middle of the stack at 5000 K, held it at 3200 K for 4.5 ps, cooled it to 1400 K in 9 ps and then to 100 K, and relaxed it. r²SCAN at 500 eV (PAW, Γ point, dipole correction) then relaxed it for up to 12 steps, towards 0.12 eV/Å. Atoms tagged 0 stayed where the potentials put them, and those tagged 2 moved as one body. The undoped stacks' and crystalline oxides' values were calculated beforehand in the DFT code, with the same PAW files. A threshold shift is the vacuum step of a blank, which is the same stack with a layer of HfO₂, less this stack's. In trials with P alone, no chain of bonds joined the silica to the hafnia in 3 of 16 cells. The shift of such a cell is that of two separate faces with the oxide between them, and not of a bonded gate stack.", "check_against_measurements": "This method missed its check: for six elements, differences between mean shifts were 0.32 V off, where 0.25 was allowed and predicting no change gives 0.44. That supports a large change's direction, and not its size. The other quantities are unchecked. No measured shift was compared for Li. No measured shift was compared for P.", "limits": "There is no silicon channel, gate metal or fixed charge, and the layer was put at the interface by hand. The potentials have no explicit long-range electrostatics. PET-MAD's energies favour large dipoles more than r²SCAN's do, so it probably exaggerates differences between layers. The slab's free faces can set its gap. The melt's height is fixed by an assumed volume for each oxide, which the added thickness mostly repeats.", "note": "This is one small glass. Its step scatters from glass to glass by 0.6 to 1.2 V, depending on the layer, so only the mean of many is a prediction. A state's shares are as the DFT code divides it among the atoms, and another division would give other shares.", "zero_of_the_shifts": "The blank only adds HfO₂ to HfO₂, which should shift nothing, yet its vacuum step lies 0.26 ± 0.05 V from that of the stack with no layer, for an unknown cause. So the zero of these shifts is unsure by about that much, and those from the blank were mostly more negative than the measured ones.", "threshold_shift_of_all_cells_V": {"mean": -0.681, "standard_error": 0.123, "cells": 127, "mean_from_the_stack_with_no_layer": -0.417}, "r2SCAN": {"vacuum_step_hafnia_less_silica_eV": 2.369, "slab_gap_eV": 0.896, "highest_filled_state_shares": {"O": 0.96, "Si": 0.0, "Hf": 0.04, "Li": 0.0, "P": 0.0}, "lowest_empty_state_shares": {"O": 0.55, "Si": 0.45, "Hf": 0.0, "Li": 0.0, "P": 0.0}, "threshold_shift_V": -3.285, "largest_force_left_eV_per_angstrom": 0.086, "dopants": {"Li": {"effective_coordination_number": 2.94, "oxygen_bond_angstrom": 1.887, "share_of_its_oxygens_on_Si": 0.0, "share_of_its_oxygens_on_Hf": 0.5}, "P": {"effective_coordination_number": 3.81, "oxygen_bond_angstrom": 1.534, "share_of_its_oxygens_on_Si": 0.23, "share_of_its_oxygens_on_Hf": 0.45}}, "Si_O_Si_bridges": 45, "oxygens_on_one_Si": 5, "O_O_bonds": 0}, "structure_from_the_learned_potentials": {"cell_angstrom": [10.5, 10.5, 30.0], "elements": "O O O O O O O O O O Si O O Si O Si O Si Si Si O O Si O Si Si O O O O O O O O O Si Si Si Si O O O O Si Si Si Si O O O O O O Si O Si Si Si O Si Si O O O Si O O O O O O O O O Hf O O Hf O O O O Hf Hf O Hf Hf O O O O O O O Hf Hf Hf O O O Hf O O O O Hf O O O O O Hf Hf O O O O Hf O O O Hf Hf O O Hf Hf O O O Hf O Hf O O Hf Hf O Hf O Hf O O O Li P Li P O O O O P O O P O O O O O O P O O O O P", "tags": "111111010110011001101100110001111110100000001100101011010100010101000000212212122222111121121111122112211112221212222211212122112222211111212211111111111111111111111111", "positions_angstrom": [[1.736, 5.349, 11.632], [5.898, 7.351, 13.674], [9.159, 10.117, 10.876], [1.125, 0.433, 10.218], [9.88, 4.605, 11.139], [1.356, 3.818, 16.145], [4.453, 9.65, 6.892], [8.292, 1.529, 15.2], [8.537, 1.467, 6.443], [8.817, 6.987, 10.739], [3.319, 5.522, 11.746], [7.376, 3.233, 5.13], [0.946, 4.693, 7.132], [3.546, 2.663, 12.756], [5.551, 0.085, 10.633], [6.876, 3.673, 9.054], [5.668, 2.308, 6.655], [5.519, 0.236, 12.246], [1.741, 1.876, 10.196], [7.638, 4.477, 6.171], [7.516, 4.701, 10.094], [6.965, 2.113, 9.563], [7.037, 1.801, 5.916], [3.736, 7.984, 8.951], [1.201, 3.114, 14.697], [10.2, 10.226, 9.671], [4.227, 7.091, 6.544], [0.634, 2.072, 6.724], [2.06, 8.692, 7.025], [8.509, 8.574, 12.863], [3.937, 4.15, 12.322], [3.912, 5.72, 10.256], [7.09, 0.246, 12.627], [0.497, 4.095, 13.6], [10.238, 6.535, 12.913], [10.15, 5.696, 7.156], [8.828, 7.101, 12.359], [1.544, 3.213, 7.461], [5.978, 0.838, 9.302], [6.539, 0.26, 5.538], [0.088, 8.867, 8.858], [5.784, 6.479, 8.521], [7.687, 3.846, 7.669], [4.573, 2.698, 7.781], [4.903, 7.854, 12.494], [4.768, 6.961, 9.685], [0.469, 8.68, 7.276], [9.09, 5.178, 6.031], [5.498, 7.643, 10.976], [5.279, 3.87, 8.696], [3.605, 6.884, 12.592], [10.352, 9.984, 6.5], [2.545, 2.214, 11.462], [8.57, 10.128, 12.421], [9.738, 0.863, 8.63], [0.335, 5.124, 12.376], [5.798, 6.813, 6.914], [8.939, 5.49, 10.126], [4.536, 1.378, 8.737], [9.944, 0.983, 7.03], [3.575, 8.362, 7.362], [7.185, 4.441, 16.831], [6.461, 5.6, 6.084], [2.63, 2.639, 14.065], [6.073, 9.755, 6.755], [4.742, 1.585, 12.726], [9.519, 5.755, 8.649], [6.605, 8.215, 6.603], [3.15, 3.108, 7.12], [6.627, 10.364, 8.171], [1.504, 2.949, 9.049], [10.481, 7.232, 6.759], [4.675, 1.313, 23.052], [3.061, 0.071, 21.234], [1.173, 8.034, 24.442], [1.17, 9.288, 22.859], [8.015, 8.019, 18.994], [6.422, 5.449, 23.342], [1.187, 2.219, 20.442], [1.175, 6.562, 23.054], [6.421, 4.075, 24.812], [8.169, 9.29, 22.859], [9.923, 5.451, 23.342], [4.675, 2.782, 24.444], [6.417, 2.381, 17.869], [1.173, 4.24, 20.429], [9.918, 1.2, 19.689], [9.201, 2.992, 19.646], [8.172, 6.565, 23.052], [6.279, 5.319, 21.156], [3.022, 7.743, 21.639], [1.176, 4.037, 22.862], [9.809, 7.918, 20.69], [6.338, 0.003, 21.22], [9.83, 6.811, 18.875], [1.308, 8.365, 20.982], [2.55, 0.97, 19.433], [2.925, 1.635, 24.869], [2.922, 4.076, 24.82], [0.754, 0.557, 18.462], [8.141, 4.188, 20.736], [9.918, 1.636, 24.869], [2.925, 6.886, 24.87], [6.605, 2.78, 20.778], [4.985, 10.04, 18.891], [2.569, 7.488, 18.211], [6.422, 6.752, 17.278], [6.422, 9.326, 24.817], [8.173, 1.318, 23.043], [4.673, 6.565, 23.05], [6.339, 8.044, 20.906], [9.92, 0.2, 23.343], [4.785, 3.892, 20.693], [6.422, 6.884, 24.869], [9.923, 6.886, 24.868], [4.679, 9.289, 22.857], [4.67, 4.037, 22.861], [2.922, 0.2, 23.342], [1.353, 6.603, 19.835], [8.123, 5.559, 19.342], [1.172, 1.313, 23.059], [4.397, 8.873, 20.774], [4.674, 8.034, 24.442], [9.88, 10.457, 21.233], [2.923, 9.327, 24.811], [8.173, 2.784, 24.438], [6.223, 1.194, 19.604], [4.297, 2.108, 19.891], [8.173, 4.042, 22.856], [6.427, 1.633, 24.866], [8.172, 8.034, 24.443], [9.921, 4.078, 24.813], [6.425, 0.197, 23.341], [2.985, 4.735, 21.097], [8.083, 0.306, 19.305], [6.39, 6.708, 19.392], [8.103, 9.171, 20.655], [7.552, 6.269, 15.101], [1.173, 2.786, 24.446], [2.396, 9.164, 19.456], [2.924, 5.448, 23.346], [9.918, 9.327, 24.814], [9.985, 5.064, 21.225], [5.502, 4.565, 18.77], [0.384, 9.673, 17.136], [5.819, 3.75, 17.449], [6.73, 1.266, 16.139], [1.684, 4.44, 17.544], [2.526, 5.676, 17.255], [4.746, 3.693, 16.461], [9.939, 10.112, 15.652], [8.964, 6.269, 16.991], [6.621, 5.968, 13.884], [4.389, 7.278, 19.33], [0.606, 7.907, 17.767], [9.565, 0.828, 14.896], [2.348, 3.474, 18.512], [0.388, 4.816, 18.332], [4.699, 9.432, 12.762], [9.606, 0.482, 13.296], [5.503, 10.426, 16.428], [5.814, 4.771, 13.951], [7.544, 5.967, 16.655], [3.326, 0.698, 17.53], [0.296, 1.827, 14.923], [3.685, 8.763, 17.05], [7.688, 5.993, 12.739], [4.392, 10.101, 17.361]]}, "structure_after_r2SCAN": {"cell_angstrom": [10.5, 10.5, 30.0], "elements": "O O O O O O O O O O Si O O Si O Si O Si Si Si O O Si O Si Si O O O O O O O O O Si Si Si Si O O O O Si Si Si Si O O O O O O Si O Si Si Si O Si Si O O O Si O O O O O O O O O Hf O O Hf O O O O Hf Hf O Hf Hf O O O O O O O Hf Hf Hf O O O Hf O O O O Hf O O O O O Hf Hf O O O O Hf O O O Hf Hf O O Hf Hf O O O Hf O Hf O O Hf Hf O Hf O Hf O O O Li P Li P O O O O P O O P O O O O O O P O O O O P", "tags": "111111010110011001101100110001111110100000001100101011010100010101000000212212122222111121121111122112211112221212222211212122112222211111212211111111111111111111111111", "positions_angstrom": [[1.848, 5.156, 11.744], [6.027, 7.323, 13.66], [9.182, 10.089, 10.876], [1.138, 0.452, 10.201], [9.976, 4.53, 11.108], [1.529, 3.763, 16.101], [4.453, 9.65, 6.892], [8.668, 1.438, 15.279], [8.537, 1.467, 6.443], [8.948, 6.936, 10.774], [3.417, 5.44, 11.742], [7.376, 3.233, 5.13], [0.946, 4.693, 7.132], [3.726, 2.65, 12.695], [5.628, 0.059, 10.631], [6.876, 3.673, 9.054], [5.668, 2.308, 6.655], [5.62, 0.162, 12.259], [1.788, 1.884, 10.207], [7.638, 4.477, 6.171], [7.567, 4.675, 10.087], [6.965, 2.113, 9.532], [7.037, 1.801, 5.916], [3.736, 7.984, 8.951], [1.371, 3.032, 14.695], [10.215, 10.23, 9.682], [4.227, 7.091, 6.544], [0.634, 2.072, 6.724], [2.06, 8.692, 7.025], [8.675, 8.505, 12.887], [4.188, 4.079, 12.137], [3.859, 5.733, 10.208], [7.184, 0.133, 12.642], [0.499, 3.899, 13.597], [10.336, 6.398, 12.941], [10.15, 5.696, 7.156], [8.947, 7.02, 12.404], [1.544, 3.213, 7.461], [5.978, 0.838, 9.302], [6.539, 0.26, 5.538], [0.088, 8.867, 8.858], [5.784, 6.479, 8.521], [7.687, 3.846, 7.669], [4.573, 2.698, 7.781], [4.984, 7.784, 12.52], [4.763, 6.956, 9.691], [0.469, 8.68, 7.276], [9.09, 5.178, 6.031], [5.532, 7.595, 10.967], [5.279, 3.87, 8.696], [3.704, 6.79, 12.6], [10.352, 9.984, 6.5], [2.695, 2.171, 11.409], [8.685, 10.06, 12.463], [9.738, 0.863, 8.63], [0.402, 4.974, 12.418], [5.798, 6.813, 6.914], [9.006, 5.446, 10.154], [4.536, 1.378, 8.737], [9.944, 0.983, 7.03], [3.575, 8.362, 7.362], [7.51, 4.395, 16.759], [6.461, 5.6, 6.084], [2.814, 2.739, 13.982], [6.073, 9.755, 6.755], [4.877, 1.531, 12.701], [9.519, 5.755, 8.649], [6.605, 8.215, 6.603], [3.15, 3.108, 7.12], [6.627, 10.364, 8.171], [1.504, 2.949, 9.049], [10.481, 7.232, 6.759], [5.093, 1.225, 23.014], [3.501, -0.015, 21.186], [1.591, 7.946, 24.404], [1.588, 9.2, 22.821], [8.391, 7.954, 18.952], [6.84, 5.361, 23.304], [1.614, 2.129, 20.379], [1.593, 6.474, 23.016], [6.839, 3.987, 24.774], [8.587, 9.202, 22.821], [10.34, 5.363, 23.304], [5.093, 2.694, 24.406], [6.811, 2.312, 17.83], [1.582, 4.166, 20.41], [10.325, 1.126, 19.644], [9.61, 2.92, 19.618], [8.59, 6.477, 23.014], [6.684, 5.243, 21.101], [3.432, 7.654, 21.597], [1.594, 3.949, 22.824], [10.193, 7.81, 20.644], [6.743, -0.082, 21.17], [10.19, 6.748, 18.822], [1.69, 8.24, 20.978], [2.951, 0.856, 19.409], [3.342, 1.547, 24.831], [3.34, 3.988, 24.782], [1.131, 0.487, 18.388], [8.555, 4.126, 20.692], [10.336, 1.548, 24.831], [3.342, 6.798, 24.832], [7.006, 2.707, 20.734], [5.347, 9.977, 18.839], [2.942, 7.411, 18.194], [6.738, 6.705, 17.26], [6.84, 9.238, 24.779], [8.591, 1.23, 23.005], [5.091, 6.477, 23.012], [6.74, 7.963, 20.883], [10.338, 0.112, 23.305], [5.185, 3.803, 20.682], [6.839, 6.796, 24.831], [10.34, 6.798, 24.83], [5.097, 9.201, 22.819], [5.088, 3.949, 22.823], [3.34, 0.112, 23.304], [1.76, 6.491, 19.777], [8.496, 5.465, 19.253], [1.59, 1.225, 23.021], [4.796, 8.786, 20.757], [5.092, 7.946, 24.404], [10.301, 10.363, 21.173], [3.341, 9.239, 24.773], [8.591, 2.696, 24.4], [6.615, 1.123, 19.596], [4.673, 2.048, 19.83], [8.591, 3.954, 22.818], [6.845, 1.545, 24.828], [8.59, 7.946, 24.405], [10.339, 3.99, 24.775], [6.843, 0.109, 23.303], [3.391, 4.655, 21.058], [8.478, 0.244, 19.264], [6.772, 6.636, 19.389], [8.508, 9.1, 20.617], [7.736, 6.23, 15.044], [1.591, 2.698, 24.408], [2.725, 9.074, 19.433], [3.342, 5.36, 23.308], [10.336, 9.239, 24.776], [10.391, 4.995, 21.172], [5.868, 4.483, 18.732], [0.739, 9.589, 17.108], [6.17, 3.663, 17.423], [7.099, 1.172, 16.241], [1.939, 4.45, 17.478], [2.765, 5.662, 17.083], [5.097, 3.584, 16.437], [10.255, 9.91, 15.535], [9.275, 6.254, 16.864], [6.741, 5.926, 13.901], [4.771, 7.207, 19.278], [0.967, 7.835, 17.724], [9.88, 0.682, 14.89], [2.647, 3.518, 18.439], [0.646, 4.808, 18.242], [4.767, 9.369, 12.742], [9.768, 0.418, 13.259], [5.851, 10.329, 16.357], [5.895, 4.758, 13.95], [7.848, 5.924, 16.626], [3.695, 0.637, 17.475], [0.664, 1.614, 14.862], [4.023, 8.702, 17.011], [7.761, 5.938, 12.697], [4.752, 10.031, 17.319]]}, "run_times": ["melt and quench of 2 cells with the learned potential PET-MAD, 64 runs (168 atoms): 2,181 to 4,657 s each on 4 vCPUs (AMD EPYC, Intel Xeon).", "r²SCAN relaxation, 128 runs (168 atoms): 106 to 568 s each on 16 vCPUs (AMD EPYC, Intel Xeon).", "HSE06 single point, 4 runs (168 atoms): 390 to 736 s each on 16 vCPUs (AMD EPYC, Intel Xeon)."]}